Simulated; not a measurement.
{"formula": "BaNi2InSn", "space_group": "P4/nmm", "property": "plasma frequency and Fermi velocity", "method": {"name": "r²SCAN", "program": "The DFT code and BoltzTraP2 26.3.1", "known_error": "In our tests on 28 metals, its plasma frequencies missed the measured ones by 13% in the median and were mostly too high, most of all in the magnets Fe and FeSn, at 1.7 and 2.6 times the measured."}, "notes": ["BoltzTraP2 interpolated the bands from 228 irreducible k-points. The sums over the Fermi surface are at 300 K, without spin–orbit coupling. The plasma frequency is Drude's, unscreened. All electrons are taken to have one mean free path λ, which isn't calculated. Correlations that make electrons heavier are left out."], "structure": {"origin_choice": 2, "cell": {"a": 4.579, "c": 10.621}, "sites": [["Ba", "2c", 0.25, 0.25, 0.2418], ["Ni", "2a", 0.75, 0.25, 0], ["Ni", "2c", 0.25, 0.25, 0.6332], ["In", "2b", 0.75, 0.25, 0.5], ["Sn", "2c", 0.25, 0.25, 0.8876]], "relaxed_in": "r²SCAN", "starting_structure": "a calculated one from the Open Quantum Materials Database"}, "values": {"plasma_frequency_eV": 3.87, "rms_fermi_velocity_1e5_m_per_s": 4.02, "resistivity_times_mean_free_path_1e-16_ohm_m2": 14.1, "lowest_plasma_frequency_eV": 3.02, "highest_plasma_frequency_eV": 4.24, "resistivity_times_mean_free_path_along_best_axis_1e-16_ohm_m2": 11.5, "resistivity_times_mean_free_path_along_worst_axis_1e-16_ohm_m2": 25.7}, "ground_state": {"method": "r²SCAN", "program": "dft", "energy_above_hull_meV_per_atom": 134, "magnetic_order": "none"}, "notes_on_the_results": {"notes": ["The plasma frequency is 4.24 eV in the ab plane and 3.02 along c, with a root mean square of 3.87. On their own k-mesh, these sums have 0.79 states per eV and atom at the Fermi level.", "The resistivity times λ is 11.5 × 10⁻¹⁶ Ω m² in the ab plane and 25.7 along c, with a harmonic mean of 14.1."]}, "run_times": {"this_property": ["r²SCAN single point with band energies (10 atoms, 196 k-points, bands at 40 k-points): 23 s on 4 vCPUs (AMD EPYC).", "r²SCAN single point with band energies, 4 runs (10 atoms, 196 k-points): from 10 s (bands at 228 k-points) to 18 s (bands at 320 k-points) on 16 vCPUs (AMD EPYC), summing to 57 s.", "BoltzTraP2, band interpolation and Boltzmann transport, 3 runs (10 atoms, 8 bands): from 3 s (40 irreducible k-points) to 4 s (228 irreducible k-points) on 4 vCPUs (Intel Xeon), summing to 11 s.", "Together these used 17 vCPU-minutes."]}}